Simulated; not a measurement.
{"formula": "Sc4SiCSb", "space_group": "Cmcm", "property": "Bader charges", "method": {"name": "r²SCAN, with Bader's analysis of the density", "program": "our DFT code", "known_error": "In our tests on over 100 crystals, our DFT code's and VASP's mean charges of an element differed by 0.01 e in the median, and by about 0.3 e at most, in perchlorates, where our DFT code's match a calculation with all the electrons."}, "notes": ["A Bader charge is not an oxidation state: in a salt it's usually smaller, and in an alloy it also counts how the atoms share the space.", "Our own script averages the atoms' charges, and gives any maximum of the density on a bond between two like atoms of a non-metal or metalloid to those atoms.", "Electrons between the atoms, as in an electride, count as an atom's unless the density has a maximum there.", "The values leave out spin–orbit coupling."], "values": {"mean_charges_e": {"Sc": 1.56, "Si": -2.13, "C": -2.25, "Sb": -1.88}, "mean_basin_volumes_Å3": {"Sc": 11.7, "Si": 36.8, "C": 15.9, "Sb": 39.6}}, "structure": {"cell": {"a": 6.2, "b": 14.437, "c": 6.211}, "sites": [["Sc", "4c", 0, 0.0864, 0.25], ["Sc", "4c", 0, 0.4037, 0.25], ["Sc", "8d", 0.25, 0.25, 0], ["Si", "4c", 0, 0.8874, 0.25], ["C", "4c", 0, 0.2467, 0.25], ["Sb", "4c", 0, 0.6038, 0.25]], "relaxed_in": "r²SCAN", "starting_structure": "a calculated one from the Alexandria database"}, "ground_state": {"method": "r²SCAN", "program": "our DFT code", "energy_above_hull_meV_per_atom": 27, "magnetic_order": "none"}, "run_times": {"this_property": ["Our DFT code, r²SCAN single point with Bader charges (14 atoms, 320 k-points): 13 s on 16 vCPUs (AMD EPYC)."]}}